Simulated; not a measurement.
{"formula": "Fe2Rh", "space_group": "P-3m1", "property": "plasma frequency and Fermi velocity", "method": {"name": "r²SCAN", "program": "The DFT code and BoltzTraP2 26.3.1", "known_error": "In our tests on 28 metals, its plasma frequencies missed the measured ones by 13% in the median and were mostly too high, most of all in the magnets Fe and FeSn, at 1.7 and 2.6 times the measured."}, "notes": ["BoltzTraP2 interpolated the bands from 2164 irreducible k-points. The sums over the Fermi surface are at 300 K, without spin–orbit coupling. The plasma frequency is Drude's, unscreened. All electrons are taken to have one mean free path λ, which isn't calculated. Correlations that make electrons heavier are left out.", "These are the figures of the magnetic order that is given, and can change much with that order.", "The remaining notes are on the crystal's structure and ground state.", "r²SCAN puts the magnetic metals Cr, Fe and Co too low in energy beside many of their compounds, so one that has been made can seem unstable, most of all where that element is among its competing phases.", "r²SCAN can give a metal moments that are too large, or that the real one lacks, and can choose the wrong order."], "caution": "The crystal's structure or ground state is in some doubt; see the notes after the results.", "values": {"plasma_frequency_eV": 4.65, "rms_fermi_velocity_1e5_m_per_s": 7.23, "resistivity_times_mean_free_path_1e-16_ohm_m2": 19.5, "lowest_plasma_frequency_eV": 4.52, "highest_plasma_frequency_eV": 4.89, "resistivity_times_mean_free_path_along_best_axis_1e-16_ohm_m2": 17.0, "resistivity_times_mean_free_path_along_worst_axis_1e-16_ohm_m2": 21.0, "spin_polarisation_of_current_percent": 74}, "structure": {"cell": {"a": 4.173, "c": 5.125}, "sites": [["Fe", "1a", 0, 0, 0], ["Fe", "1b", 0, 0, 0.5], ["Fe", "2d", "1/3", "2/3", 0.1588], ["Rh", "2d", "1/3", "2/3", 0.6668]], "relaxed_in": "r²SCAN", "starting_structure": "a calculated one from the Alexandria database"}, "ground_state": {"method": "r²SCAN", "program": "dft", "energy_above_hull_meV_per_atom": 2, "magnetic_order": "ferromagnetic"}, "notes_on_the_results": {"notes": ["The plasma frequency is 4.52 eV in the ab plane and 4.89 along c, with a root mean square of 4.65.", "The resistivity times λ is 21.0 × 10⁻¹⁶ Ω m² in the ab plane and 17.0 along c, with a harmonic mean of 19.5.", "The mean plasma frequency is 4.34 eV for the majority spin and 1.66 eV for the minority spin, which add in squares. In these sums the two spins have 0.08 and 0.12 states per eV and atom, with root-mean-square velocities of 10.5 and 3.38 × 10⁵ m/s. With one relaxation time, the current's spin polarisation is 74%, in favour of the majority spin.", "The remaining notes are on the crystal's structure and ground state.", "The ground state leaves out spin–orbit coupling, which is strong on Rh, and can change or remove the moments, and with them the order and any gap."]}, "run_times": {"this_property": ["r²SCAN single point with band energies, 11 runs (6 atoms, 1,152 k-points, spin-polarised): from 9 s (bands at 306 k-points) to 32 s (bands at 541 k-points) on 16 vCPUs, summing to 3.9 min.", "BoltzTraP2, band interpolation and Boltzmann transport, 4 runs (6 atoms): from 17 s (10 bands, 306 irreducible k-points) to 44 s (10 bands, 2,164 irreducible k-points) on 4 vCPUs (Intel Xeon), summing to 1.7 min.", "Together these used 68 vCPU-minutes."]}}